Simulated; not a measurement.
{"formula": "Ti6ZnGa2", "space_group": "C2/m", "property": "optical response and colour of a metal", "method": {"name": "r²SCAN", "program": "dft", "known_error": "In our tests on 21 metals, its reflectance near 633 nm missed the measured one by 4 percentage points in the median, but by 19 to 28 in copper, TiN and AuAl₂, and in an earlier test by 38 in VN."}, "notes": ["The spectrum is that of independent particles, without local fields or spin–orbit coupling. The free electrons' damping isn't calculated, but taken as 0.1 eV. The transitions between bands are smeared by 0.1 eV, and their lifetimes, which would smooth peaks and dips, are left out.", "A reflectance is a flat surface's at normal incidence, and the colour is that of its mirror reflection in daylight. They and ε are means over polarisations. The film is free-standing and has that mean ε, and the sunlight is AM1.5G. The sphere is far smaller than the wavelength, and a value for a range is a mean over photon energy.", "The lowest plasmon is taken as the first energy at which ε₁ rises through zero with an ε₂ under 2, or under 5 if that zero is sharp. The strongest peak of energy loss can lie far higher. Over 8 eV ε₁ often grazes zero, so the plasmon can be many eV wide, and another zero could have counted. Its energy hasn't been tested against measurement."], "structure": {"cell": {"a": 13.29, "b": 3.006, "c": 7.469, "beta": 99.78}, "sites": [["Ti", "4i", 0.1581, 0, 0.606], ["Ti", "4i", 0.3372, 0, 0.0572], ["Ti", "4i", 0.4817, 0, 0.6767], ["Zn", "2a", 0, 0, 0], ["Ga", "4i", 0.1777, 0, 0.2499]], "relaxed_in": "r²SCAN", "starting_structure": "a calculated one from the Alexandria database"}, "values": {"unscreened_plasma_energy_of_free_electrons_eV": 2.8, "least_unscreened_plasma_energy_over_polarisations_eV": 1.63, "polarisation_of_plasmon_and_onset": "in the direction in which the crystal conducts best", "lowest_plasmon_eV": 16.38, "interband_onset_eV": null, "reflectance_percent": {"450 nm": 54, "550 nm": 56, "633 nm": 55, "650 nm": 55}, "permittivity_at_633_nm": {"ε1": 4.2, "ε2": 25}, "interband_ε2": {"0.5 eV": 57, "0.75 eV": 45, "1 eV": 32, "1.25 eV": 25, "1.5 eV": 25, "2 eV": 25, "3 eV": 15, "5 eV": 7.2}, "colour_CIELAB": {"L*": 80, "a*": -2, "b*": 2, "C*": 3}, "sunlight_absorbed_by_an_opaque_piece_percent": 44, "daylight_through_a_10_nm_film_percent": 18, "width_of_hyperbolic_range_eV": 0.0, "absorption_of_a_small_sphere_in_water_um2_per_um3": {"400 to 700 nm": 13, "700 to 1350 nm": 4.8}, "mean_interband_ε2_from_800_to_2500_nm": 35}, "ground_state": {"method": "r²SCAN", "program": "dft", "energy_above_hull_meV_per_atom": 77, "magnetic_order": "none"}, "notes_on_the_results": {"notes": ["The free electrons' plasma energy is 2.80 eV (4.0 along b, 2.3 at 20° from c and 1.6 at 30° from a). The plasmon is given for light polarised in the direction in which the crystal conducts best. That polarisation's ε₁ first rises through zero at 0.85 eV, but with an ε₂ of 32 that is too damped to count as a plasmon. The lowest zero that is sharp, or has little loss, is the plasmon at 16.38 eV.", "Up to 8 eV, the mean ε₂ of the transitions between bands has a local peak of 8.7 at 6.2 eV. For light polarised in the direction in which the crystal conducts best, the ε₂ of the transitions between bands is already over 1 at 0.3 eV, the lowest energy that is looked at, so no onset is given. A clear window, in which it stays under 1 just above the plasmon, is looked for only where the plasmon lies under 5 eV.", "At 633 nm, by axis, ε is −0.32 + 25i along b, 5.5 + 24i at 21° from a and 7.5 + 26i at 31° from c. Depending on the polarisation, the reflectance runs from 53 to 58%, a contrast of 5 points.", "The absorption of a small sphere of it in water has no strong, clear peak between 0.5 and 5 eV, but rises to 66 μm² per μm³ by 5 eV. The sphere's plasmon needs ε₁ near −3.5 and a small ε₂.", "From 4.85 eV to 6.07 eV, ε₁ is negative for one polarisation and positive for another, and that is the widest of several such stretches. But to count as hyperbolic it has to be larger in size than ε₂ in both, and no such range is 0.05 eV wide. Within that stretch it comes nearest at 5.56 eV, where ε is −2.2 + 7.4i at 36° from c and 2.4 + 7.9i along b."]}, "run_times": {"this_property": ["r²SCAN single point with independent-particle optics (9 atoms, 450 k-points, 225-point k-mesh for the optics, 132 bands, k·p interpolation between the k-points): 1.9 min on 4 vCPUs (AMD EPYC)."]}}